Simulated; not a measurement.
{"formula": "LaPt4In6", "space_group": "I-42m", "property": "optical response and colour of a metal", "method": {"name": "r²SCAN", "program": "dft", "known_error": "In our tests on 21 metals, its reflectance near 633 nm missed the measured one by 4 percentage points in the median, but by 19 to 28 in copper, TiN and AuAl₂, and in an earlier test by 38 in VN."}, "notes": ["The spectrum is that of independent particles, without local fields or spin–orbit coupling. The free electrons' damping isn't calculated, but taken as 0.1 eV. The transitions between bands are smeared by 0.1 eV, and their lifetimes, which would smooth peaks and dips, are left out.", "A reflectance is a flat surface's at normal incidence, and the colour is that of its mirror reflection in daylight. They and ε are means over polarisations. The film is free-standing and has that mean ε, and the sunlight is AM1.5G. The sphere is far smaller than the wavelength, and a value for a range is a mean over photon energy. The dip is the lowest clear local minimum from 390 to 750 nm, and its place is only rough.", "r²SCAN misplaces the f levels of La, so the transitions from or to them are unreliable.", "The lowest plasmon is taken as the first energy at which ε₁ rises through zero with an ε₂ under 2, or under 5 if that zero is sharp. The strongest peak of energy loss can lie far higher. Over 8 eV ε₁ often grazes zero, so the plasmon can be many eV wide, and another zero could have counted. Its energy hasn't been tested against measurement."], "values": {"unscreened_plasma_energy_of_free_electrons_eV": 2.74, "least_unscreened_plasma_energy_over_polarisations_eV": 2.19, "polarisation_of_plasmon_and_onset": "across c", "lowest_plasmon_eV": 11.9, "interband_onset_eV": null, "reflectance_percent": {"450 nm": 57, "550 nm": 57, "633 nm": 54, "650 nm": 53}, "permittivity_at_633_nm": {"ε1": 17, "ε2": 26}, "dip_in_reflectance": {"wavelength_nm": 740, "reflectance_percent": 47}, "interband_ε2": {"0.5 eV": 7.4, "0.75 eV": 9.9, "1 eV": 13, "1.25 eV": 19, "1.5 eV": 26, "2 eV": 27, "3 eV": 17, "5 eV": 6.7}, "colour_CIELAB": {"L*": 80, "a*": -1, "b*": 0, "C*": 1}, "sunlight_absorbed_by_an_opaque_piece_percent": 48, "daylight_through_a_10_nm_film_percent": 15, "width_of_hyperbolic_range_eV": 0.03, "absorption_of_a_small_sphere_in_water_um2_per_um3": {"400 to 700 nm": 11, "700 to 1350 nm": 3.2}, "mean_interband_ε2_from_800_to_2500_nm": 15}, "structure": {"cell": {"a": 7.049, "c": 9.95}, "sites": [["La", "2a", 0, 0, 0], ["Pt", "8i", 0.1831, 0.1831, 0.4247], ["In", "4c", 0, 0.5, 0], ["In", "8i", 0.1701, 0.1701, 0.703]], "relaxed_in": "r²SCAN", "starting_structure": "a calculated one from the Alexandria database"}, "ground_state": {"method": "r²SCAN", "program": "dft", "energy_above_hull_meV_per_atom": 9, "magnetic_order": "none"}, "notes_on_the_results": {"notes": ["The free electrons' plasma energy is 2.74 eV (3.0 across c and 2.2 along c). The plasmon is given for light polarised across c, where the crystal conducts best. That polarisation's ε₁ first rises through zero at 0.60 eV, but with an ε₂ of 11 that is too damped to count as a plasmon. The lowest zero that is sharp, or has little loss, is the plasmon at 11.90 eV.", "Up to 8 eV, the mean ε₂ of the transitions between bands has local peaks of 28 at 1.4 eV and 30 at 2.2 eV. For light polarised across c, the ε₂ of the transitions between bands is already over 1 at 0.3 eV, the lowest energy that is looked at, so no onset is given. A clear window, in which it stays under 1 just above the plasmon, is looked for only where the plasmon lies under 5 eV.", "Between 0.5 and 5 eV, a small sphere of it in water absorbs with its most prominent peak at 1.60 eV, where its cross-section for each volume is 5.4 μm² per μm³ and ε is 9.8 + 23i for the polarisation that absorbs most. By 5 eV that cross-section has risen further, to 77. The sphere's plasmon needs ε₁ near −3.5 and a small ε₂.", "From 2.60 eV to 2.83 eV, ε₁ is negative for one polarisation and positive for another, and that is the widest of several such stretches. But to count as hyperbolic it has to be larger in size than ε₂ in both, and no such range is 0.05 eV wide. Within that stretch it comes nearest at 2.71 eV, where ε is −2.1 + 22i across c and 2.1 + 24i along c."]}, "run_times": {"this_property": ["r²SCAN single point with independent-particle optics (11 atoms, 6×6×6 k-mesh, 184 bands, k·p interpolation between the k-points): 1.7 min on 4 vCPUs (AMD EPYC)."]}}